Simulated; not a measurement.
{"formula": "Rb3CaSn2Cl9", "space_group": "P-3m1", "property": "electric field gradients and quadrupole couplings", "method": {"name": "r²SCAN+rVV10", "program": "dft", "known_error": "In our tests on 74 crystals, 83 quadrupole couplings of various elements lay typically 10% from the measured ones, and within 25% four times in five, though small ones can be far off."}, "notes": ["The gradients are for atoms at rest. Vzz is the tensor's principal value of largest size. A coupling is the size of eQVzz/h, for the isotope's tabulated quadrupole moment Q (Stone, IAEA, INDC(NDS)-0833, 2021). A site's number counts its element's sites in the structure's order.", "Spin–orbit coupling is left out, which can move the gradients at and beside Sn. In our tests it moved some heavy elements' by next to nothing, and Bi's in Bi₂Se₃ by over half.", "The remaining notes are on the crystal's structure and ground state.", "The gap of a halide in r²SCAN+rVV10 is typically 25 to 35% too narrow, by our tests.", "With spin–orbit coupling a gap in r²SCAN+rVV10 is usually too narrow, so it needn't be nearer the real one than the gap without."], "values": {"sites": {"Rb1": {"Vzz_1e21_V_per_m2": -0.071, "asymmetry": 0.0, "isotope": "87Rb", "quadrupole_coupling_size_MHz": 0.23, "highest_NQR_line_MHz": 0.115}, "Rb2": {"Vzz_1e21_V_per_m2": 0.077, "asymmetry": 0.0, "isotope": "87Rb", "quadrupole_coupling_size_MHz": 0.25, "highest_NQR_line_MHz": 0.125}, "Ca": {"Vzz_1e21_V_per_m2": 0.088, "asymmetry": 0.0, "isotope": "43Ca", "quadrupole_coupling_size_MHz": 0.087, "highest_NQR_line_MHz": 0.019}, "Sn": {"Vzz_1e21_V_per_m2": -0.114, "asymmetry": 0.0}, "Cl1": {"Vzz_1e21_V_per_m2": 9.48, "asymmetry": 0.04, "Vzz_axis": "towards a neighbouring Sn", "isotope": "35Cl", "quadrupole_coupling_size_MHz": 18.7, "highest_NQR_line_MHz": 9.37}, "Cl2": {"Vzz_1e21_V_per_m2": 5.13, "asymmetry": 0.02, "Vzz_axis": "along its bonds to Ca and Sn", "isotope": "35Cl", "quadrupole_coupling_size_MHz": 10.1, "highest_NQR_line_MHz": 5.07}}}, "structure": {"cell": {"a": 7.71, "c": 9.476}, "sites": [["Rb", "1a", 0, 0, 0], ["Rb", "2d", "1/3", "2/3", 0.3462], ["Ca", "1b", 0, 0, 0.5], ["Sn", "2d", "1/3", "2/3", 0.8316], ["Cl", "3e", 0.5, 0, 0], ["Cl", "6i", 0.1637, 0.8363, 0.6616]], "relaxed_in": "r²SCAN+rVV10", "starting_structure": "a calculated one from the Alexandria database"}, "ground_state": {"method": "r²SCAN+rVV10", "program": "dft", "energy_above_hull_meV_per_atom": 69, "magnetic_order": "none"}, "notes_on_the_results": {"notes": ["By Löwdin's projections, Cl1's p orbital along the axis of Vzz holds 1.68 electrons, and the two across it 1.93 each on average; Cl2's p orbital along the axis of Vzz holds 1.76 electrons, and the two across it 1.92 each on average. These counts move charge from anions to cations, so they compare only between sites with like neighbours, and to about 0.03 electron. In our tests such counts followed large changes of a gradient, but not always those of about 10%."]}, "run_times": {"this_property": ["r²SCAN+rVV10 single point with electric field gradients (15 atoms, 100 k-points): 32 s on 4 vCPUs (Intel Xeon).", "r²SCAN+rVV10 single point (15 atoms, 100 k-points): 44 s on 4 vCPUs (Intel Xeon).", "Together these used 5.1 vCPU-minutes."]}}